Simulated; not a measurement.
{"material": "Fm-3m TiC(100) on Cmcm ZrSi₂(021)", "family": "joints between two conductors", "design": {"substrate": "ZrSi2", "film": "TiC", "fit": 1}, "method": "One abrupt interface between two stoichiometric slabs in vacuum, at 0 K, with the film strained to the substrate. Indices are on the axes of each space group's standard setting. Each crystal was relaxed beforehand in r²SCAN+rVV10 in VASP. The learned potential PET-MAD ranked its faces and endings, and with D3 chose the arrangement, and but for magnetic metals and some other magnets set the film's thinning and inner displacements and each slab's far face, which DFT holds as they are. r²SCAN+rVV10 in our DFT code (PAW, 480 eV, dipole correction) relaxed up to 6 Å on each side of the interface, and the same atoms of each slab alone, for up to three pairs of endings. The values are those of the pair with the highest work of separation less the cost of its two cuts, which is the potential's less what the bare slabs gain in DFT.", "check_against_measurements": {"summary": "The works were compared with published values for 30 pairs. The 6 pairs of solid elements, whose values rest on estimated surface energies, were 0.27 J/m² off (root mean square), but the 24 of a metal on a carbide, nitride or boride, mostly measured as liquid drops and then raised by 28% (the median by which the solid metals' calculated surface energies exceed their liquids' measured surface tensions), were 1.3 J/m² too high on average, and their differences hardly beat predicting none (1.15 against 1.26 J/m²). The work functions of 41 faces, nearly all of elements, were 0.31 eV off, and 0.11 eV too low on average. Works between other compounds, and the distance, are unchecked. About a fifth of the library was added after this comparison: most of its magnets, ordered alloys and semimetals, every crystal of over 24 atoms, and those with Pr, Nd or a noble gas.", "properties": {"work of separation": {"bar": "missed, with an error in a change of 1.18 J/m², against a bar of 0.45 and 1.44 for predicting no change", "least_change_taken_as_resolved": "1.45 J/m²"}, "contact potential": {"bar": "missed, with an error in a change of 0.41 eV, against a bar of 0.30 and 0.82 for predicting no change", "least_change_taken_as_resolved": "0.45 eV"}}}, "warnings": ["Nothing tests how far the two crystals would react in time, or whether this interface could be grown. Other faces, endings or oxygen contents can give very different values."], "substrate": {"formula": "ZrSi2", "space_group": "Cmcm", "lattice_lengths_A": [3.682, 14.811, 3.664], "face": "(021)", "cells_in_the_ending": 1, "outer_planes_before_relaxing": "Si, Si at 0.3 Å, Zr₂ at 1.2 Å, Si at 2.0 Å", "on_the_relaxed_bare_face": "each element's outermost atom lies at a depth of 0.0 Å for Si and 1.1 Å for Zr", "bare_work_function_eV": 4.89}, "film": {"formula": "TiC", "space_group": "Fm-3m", "lattice_lengths_A": [4.326, 4.326, 4.326], "face": "(100)", "cells_in_the_ending": 1, "outer_planes_before_relaxing": "TiC, TiC at 2.2 Å", "on_the_relaxed_bare_face": "each element's outermost atom lies at a depth of 0.0 Å for C and 0.1 Å for Ti", "note": "The lattice lengths are the unstrained crystal's, and the bare levels the strained film's.", "bare_work_function_eV": 4.61}, "fit": "10 cells of TiC(100) on 3 of ZrSi₂(021), with [001] along [1-12], in 91.3 Å² and 192 atoms; the film is strained by +0.4% and −2.8% in the plane and +0.8% along its normal", "values": {"work_of_separation_J_per_m2": 2.21, "shortest_distance_across_A": 1.84, "contact_potential_eV": -0.28}, "standard_errors": {}, "definitions": {"work_of_separation_J_per_m2": "The energy to part the interface into two relaxed slabs, with the film still strained.", "shortest_distance_across_A": "The shortest distance between an atom of the substrate and one of the film.", "contact_potential_eV": "The film's work function less the substrate's, on the bare faces that join."}, "search": ["the learned potential PET-MAD, with D3's dispersion, relaxed 32 placings, and has a work of separation of 2.88 J/m² for this one", "ZrSi₂ ends, before relaxing and in one cell of its face, in Si, Si at 0.3 Å, Zr₂ at 1.2 Å, Si at 2.0 Å", "TiC ends, before relaxing and in one cell of its face, in TiC, TiC at 2.2 Å"], "other_endings": [], "bonding": "shortest distance across 1.84 Å (C–Si, the film's atom first); contacts within 1.17 times their covalent radii and 0.7 Å of both atoms' shortest: C–Si 7.7 per nm² at 1.84–2.09 Å, Ti–Si 5.5 per nm² at 2.41–2.63 Å, C–Zr 5.5 per nm² at 2.51–2.76 Å, Ti–Zr 4.4 per nm² at 3.03–3.21 Å", "structure": {"cell_A": [[-1.841, 8.262, 0.0], [-11.046, 0.0, 0.0], [0.0, 0.0, 38.4]], "symbols": "Si Si Zr Zr Si Si Si Si Zr Zr Si Si Si Si Zr Zr Si Si Si Si Zr Zr Si Si Si Si Zr Zr Si Si Si Si Zr Zr Si Si Si Si Zr Zr Si Si Si Si Zr Zr Si Si Si Si Zr Zr Si Si Si Si Zr Zr Si Si Si Si Zr Zr Si Si Si Si Zr Zr Si Si Ti C Ti C Ti C Ti C Ti C Ti C Ti C Ti C Ti C Ti C Ti C Ti C Ti C Ti C Ti C Ti C Ti C Ti C Ti C Ti C Ti C Ti C Ti C Ti C Ti C Ti C Ti C Ti C Ti C Ti C Ti C Ti C Ti C Ti C Ti C Ti C Ti C Ti C Ti C Ti C Ti C Ti C Ti C Ti C Ti C Ti C Ti C Ti C Ti C Ti C Ti C Ti C Ti C Ti C Ti C Ti C Ti C Ti C Ti C Ti C", "substrate_atoms": 72, "positions_from_the_learned_potential_A": [[-5.52, 4.93, 6.9], [-5.52, 1.08, 7.37], [-3.68, 6.7, 7.97], [-3.68, 3.14, 8.13], [-3.68, 0.39, 8.84], [-5.52, 5.12, 9.22], [-5.52, 2.92, 10.15], [-3.68, 7.77, 10.58], [-3.68, 5.05, 11.24], [-3.68, 1.44, 11.5], [-5.52, 6.97, 12.17], [-5.52, 3.53, 12.51], [-5.52, 1.34, 13.47], [-3.68, 6.16, 13.82], [-3.69, 3.41, 14.52], [-5.51, 8.09, 14.74], [-5.51, 5.36, 15.43], [-5.51, 1.88, 15.87], [-3.68, 7.96, 16.7], [-3.65, 4.53, 17.06], [-3.78, 1.71, 18.09], [-5.35, 6.37, 18.1], [-5.93, 3.64, 18.73], [-7.39, 7.95, 18.99], [-1.84, 4.93, 6.9], [-1.84, 1.08, 7.37], [-11.04, 6.7, 7.97], [-11.05, 3.14, 8.13], [-11.04, 0.39, 8.84], [-1.84, 5.12, 9.22], [-1.84, 2.92, 10.15], [-11.05, 7.77, 10.58], [-11.05, 5.05, 11.24], [-11.05, 1.44, 11.5], [-1.84, 6.97, 12.17], [-1.84, 3.53, 12.51], [-1.84, 1.34, 13.47], [-11.05, 6.16, 13.82], [-11.07, 3.41, 14.51], [-1.85, 8.1, 14.75], [-1.87, 5.35, 15.41], [-1.88, 1.93, 15.9], [-11.06, 7.99, 16.69], [-11.11, 4.53, 17.07], [-11.02, 1.88, 17.94], [-1.78, 6.49, 17.93], [-2.03, 3.86, 18.65], [-1.67, 0.05, 19.01], [-9.2, 4.93, 6.9], [-9.2, 1.08, 7.37], [-7.36, 6.7, 7.97], [-7.36, 3.14, 8.13], [-7.36, 0.39, 8.84], [-9.2, 5.12, 9.22], [-9.21, 2.92, 10.15], [-7.36, 7.77, 10.58], [-7.36, 5.05, 11.24], [-7.37, 1.44, 11.5], [-9.21, 6.97, 12.17], [-9.21, 3.53, 12.51], [-9.21, 1.34, 13.47], [-7.36, 6.16, 13.82], [-7.34, 3.41, 14.5], [-9.2, 8.09, 14.75], [-9.22, 5.34, 15.33], [-9.22, 1.94, 15.83], [-7.3, 7.88, 16.68], [-7.35, 4.52, 17.0], [-7.41, 1.65, 17.81], [-9.22, 6.4, 17.83], [-9.19, 3.91, 18.45], [-10.94, 8.18, 18.99], [-11.73, 6.8, 31.4], [-10.35, 0.61, 31.5], [-10.35, 0.61, 29.29], [-11.73, 6.8, 29.31], [-11.73, 6.8, 27.14], [-10.35, 0.6, 27.15], [-10.35, 0.61, 24.98], [-11.73, 6.8, 24.94], [-11.73, 6.8, 22.82], [-10.35, 0.6, 22.82], [-10.49, 0.62, 20.82], [-11.75, 6.84, 20.26], [-7.5, 7.63, 31.4], [-6.11, 1.43, 31.5], [-6.11, 1.43, 29.29], [-7.5, 7.63, 29.31], [-7.5, 7.63, 27.14], [-6.11, 1.43, 27.15], [-6.11, 1.44, 24.98], [-7.5, 7.63, 24.99], [-7.5, 7.63, 22.85], [-6.12, 1.45, 22.8], [-6.07, 1.49, 20.73], [-7.51, 7.66, 20.8], [-9.15, 5.15, 31.4], [-9.61, 7.22, 31.5], [-9.61, 7.22, 29.29], [-9.15, 5.15, 29.31], [-9.15, 5.15, 27.14], [-9.61, 7.21, 27.15], [-9.61, 7.22, 24.98], [-9.15, 5.15, 24.94], [-9.15, 5.14, 22.87], [-9.62, 7.2, 22.78], [-9.53, 7.19, 20.74], [-9.12, 5.1, 20.03], [-10.81, 2.67, 31.4], [-11.27, 4.74, 31.5], [-11.27, 4.74, 29.29], [-10.81, 2.67, 29.31], [-10.81, 2.67, 27.14], [-11.27, 4.74, 27.15], [-11.28, 4.73, 24.97], [-10.81, 2.68, 24.95], [-10.81, 2.69, 22.79], [-11.25, 4.75, 22.67], [-11.26, 4.72, 20.55], [-10.82, 2.62, 20.53], [-4.92, 5.98, 31.4], [-5.38, 8.04, 31.5], [-5.38, 8.04, 29.29], [-4.92, 5.98, 29.31], [-4.92, 5.98, 27.14], [-5.38, 8.04, 27.15], [-5.38, 8.05, 24.99], [-4.92, 5.97, 24.96], [-4.93, 5.98, 22.81], [-5.39, 8.05, 22.85], [-5.41, 8.06, 20.79], [-4.94, 6.0, 20.55], [-6.57, 3.5, 31.4], [-7.03, 5.56, 31.5], [-7.04, 5.56, 29.29], [-6.58, 3.5, 29.31], [-6.57, 3.5, 27.14], [-7.04, 5.56, 27.15], [-7.03, 5.56, 24.97], [-6.58, 3.5, 24.96], [-6.57, 3.51, 22.79], [-7.06, 5.55, 22.75], [-7.0, 5.57, 20.64], [-6.55, 3.53, 20.57], [-8.23, 1.02, 31.4], [-8.69, 3.09, 31.5], [-8.69, 3.08, 29.29], [-8.23, 1.02, 29.31], [-8.23, 1.02, 27.14], [-8.69, 3.08, 27.15], [-8.69, 3.08, 24.97], [-8.23, 1.02, 24.95], [-8.23, 1.01, 22.83], [-8.69, 3.08, 22.75], [-8.69, 3.0, 20.69], [-8.22, 0.99, 20.42], [-2.34, 4.32, 31.4], [-2.8, 6.39, 31.5], [-2.8, 6.39, 29.29], [-2.34, 4.32, 29.31], [-2.34, 4.32, 27.14], [-2.8, 6.39, 27.15], [-2.8, 6.38, 24.97], [-2.33, 4.33, 24.95], [-2.31, 4.33, 22.78], [-2.8, 6.38, 22.79], [-2.87, 6.4, 20.73], [-2.3, 4.34, 20.5], [-4.0, 1.85, 31.4], [-4.46, 3.91, 31.5], [-4.46, 3.91, 29.29], [-4.0, 1.84, 29.31], [-4.0, 1.85, 27.14], [-4.46, 3.91, 27.15], [-4.46, 3.91, 24.97], [-4.0, 1.85, 24.97], [-3.99, 1.86, 22.82], [-4.44, 3.92, 22.78], [-4.39, 3.93, 20.71], [-3.98, 1.85, 20.58], [-1.42, 0.19, 31.4], [-1.88, 2.26, 31.5], [-1.88, 2.26, 29.29], [-1.42, 0.19, 29.31], [-1.42, 0.19, 27.14], [-1.88, 2.26, 27.15], [-1.88, 2.27, 24.98], [-1.42, 0.19, 25.0], [-1.44, 0.2, 22.88], [-1.88, 2.27, 22.8], [-1.89, 2.23, 20.71], [-1.47, 0.17, 20.83]], "relaxed_positions_A": [[-5.52, 4.93, 6.9], [-5.52, 1.08, 7.37], [-3.68, 6.7, 7.97], [-3.68, 3.14, 8.13], [-3.68, 0.39, 8.84], [-5.52, 5.12, 9.22], [-5.52, 2.92, 10.15], [-3.68, 7.77, 10.58], [-3.68, 5.05, 11.24], [-3.68, 1.44, 11.5], [-5.52, 6.97, 12.17], [-5.52, 3.53, 12.51], [-5.52, 1.34, 13.47], [-3.68, 6.16, 13.82], [-3.68, 3.4, 14.54], [-5.51, 8.09, 14.75], [-5.51, 5.35, 15.43], [-5.5, 1.85, 15.87], [-3.68, 7.92, 16.7], [-3.64, 4.55, 17.09], [-3.79, 1.71, 18.13], [-5.4, 6.4, 18.1], [-5.92, 3.62, 18.77], [-7.4, 7.94, 19.04], [-1.84, 4.93, 6.9], [-1.84, 1.08, 7.37], [-11.04, 6.7, 7.97], [-11.05, 3.14, 8.13], [-11.04, 0.39, 8.84], [-1.84, 5.12, 9.22], [-1.84, 2.92, 10.15], [-11.05, 7.77, 10.58], [-11.05, 5.05, 11.24], [-11.05, 1.44, 11.5], [-1.84, 6.97, 12.17], [-1.84, 3.53, 12.51], [-1.84, 1.34, 13.47], [-11.05, 6.16, 13.82], [-11.06, 3.41, 14.53], [-1.85, 8.09, 14.75], [-1.87, 5.34, 15.43], [-1.87, 1.88, 15.89], [-11.05, 7.96, 16.68], [-11.11, 4.52, 17.14], [-11.02, 1.86, 17.94], [-1.8, 6.51, 17.95], [-2.02, 3.83, 18.69], [-1.67, 0.05, 19.05], [-9.2, 4.93, 6.9], [-9.2, 1.08, 7.37], [-7.36, 6.7, 7.97], [-7.36, 3.14, 8.13], [-7.36, 0.39, 8.84], [-9.2, 5.12, 9.22], [-9.21, 2.92, 10.15], [-7.36, 7.77, 10.58], [-7.36, 5.05, 11.24], [-7.37, 1.44, 11.5], [-9.21, 6.97, 12.17], [-9.21, 3.53, 12.51], [-9.21, 1.34, 13.47], [-7.36, 6.16, 13.82], [-7.34, 3.41, 14.52], [-9.2, 8.09, 14.75], [-9.22, 5.35, 15.35], [-9.22, 1.92, 15.82], [-7.3, 7.86, 16.68], [-7.34, 4.51, 17.05], [-7.4, 1.64, 17.79], [-9.21, 6.41, 17.85], [-9.21, 3.9, 18.49], [-10.96, 8.21, 19.01], [-11.74, 6.82, 31.47], [-10.36, 0.62, 31.57], [-10.36, 0.62, 29.36], [-11.74, 6.82, 29.38], [-11.74, 6.82, 27.21], [-10.36, 0.62, 27.22], [-10.36, 0.62, 25.06], [-11.74, 6.81, 25.02], [-11.73, 6.81, 22.9], [-10.36, 0.61, 22.89], [-10.49, 0.62, 20.88], [-11.78, 6.86, 20.38], [-7.51, 7.64, 31.47], [-6.13, 1.45, 31.57], [-6.13, 1.45, 29.36], [-7.51, 7.64, 29.38], [-7.51, 7.64, 27.21], [-6.13, 1.44, 27.22], [-6.13, 1.45, 25.05], [-7.52, 7.64, 25.06], [-7.51, 7.63, 22.91], [-6.14, 1.46, 22.87], [-6.09, 1.49, 20.81], [-7.52, 7.67, 20.86], [-9.16, 5.16, 31.47], [-9.62, 7.23, 31.57], [-9.62, 7.23, 29.36], [-9.17, 5.16, 29.38], [-9.16, 5.16, 27.21], [-9.62, 7.23, 27.22], [-9.62, 7.23, 25.06], [-9.16, 5.16, 25.01], [-9.16, 5.14, 22.95], [-9.64, 7.21, 22.84], [-9.54, 7.21, 20.78], [-9.15, 5.11, 20.08], [-10.82, 2.68, 31.47], [-11.28, 4.75, 31.57], [-11.28, 4.75, 29.36], [-10.82, 2.68, 29.38], [-10.82, 2.68, 27.21], [-11.28, 4.75, 27.22], [-11.29, 4.75, 25.06], [-10.82, 2.69, 25.02], [-10.82, 2.7, 22.89], [-11.27, 4.76, 22.75], [-11.27, 4.74, 20.64], [-10.84, 2.63, 20.58], [-4.93, 5.99, 31.47], [-5.39, 8.06, 31.57], [-5.39, 8.06, 29.36], [-4.93, 5.99, 29.38], [-4.93, 5.99, 27.21], [-5.39, 8.05, 27.22], [-5.4, 8.05, 25.06], [-4.94, 5.98, 25.03], [-4.94, 5.98, 22.9], [-5.4, 8.06, 22.91], [-5.43, 8.07, 20.84], [-4.96, 6.01, 20.61], [-6.59, 3.51, 31.47], [-7.05, 5.58, 31.57], [-7.05, 5.58, 29.36], [-6.59, 3.51, 29.38], [-6.59, 3.51, 27.21], [-7.05, 5.58, 27.22], [-7.04, 5.57, 25.05], [-6.59, 3.51, 25.03], [-6.59, 3.52, 22.88], [-7.06, 5.56, 22.82], [-7.02, 5.59, 20.69], [-6.55, 3.54, 20.61], [-8.24, 1.03, 31.47], [-8.7, 3.1, 31.57], [-8.7, 3.1, 29.36], [-8.25, 1.03, 29.38], [-8.24, 1.03, 27.21], [-8.7, 3.1, 27.22], [-8.7, 3.09, 25.05], [-8.24, 1.03, 25.02], [-8.25, 1.02, 22.92], [-8.71, 3.09, 22.82], [-8.7, 3.0, 20.75], [-8.23, 0.99, 20.48], [-2.35, 4.34, 31.47], [-2.81, 6.4, 31.57], [-2.81, 6.4, 29.36], [-2.35, 4.34, 29.38], [-2.35, 4.34, 27.21], [-2.81, 6.4, 27.22], [-2.81, 6.4, 25.05], [-2.34, 4.34, 25.02], [-2.33, 4.34, 22.89], [-2.81, 6.39, 22.86], [-2.87, 6.41, 20.78], [-2.32, 4.34, 20.53], [-4.01, 1.86, 31.47], [-4.47, 3.92, 31.57], [-4.47, 3.92, 29.36], [-4.01, 1.86, 29.38], [-4.01, 1.86, 27.21], [-4.47, 3.92, 27.22], [-4.47, 3.92, 25.05], [-4.01, 1.86, 25.03], [-4.01, 1.88, 22.91], [-4.46, 3.93, 22.84], [-4.42, 3.94, 20.77], [-3.99, 1.86, 20.63], [-1.43, 0.21, 31.47], [-1.89, 2.27, 31.57], [-1.89, 2.27, 29.36], [-1.43, 0.21, 29.38], [-1.43, 0.21, 27.21], [-1.89, 2.27, 27.22], [-1.89, 2.28, 25.05], [-1.43, 0.2, 25.06], [-1.46, 0.2, 22.94], [-1.89, 2.28, 22.87], [-1.9, 2.25, 20.78], [-1.49, 0.19, 20.88]], "largest_force_eV_per_A": 0.048}, "run_times": ["structure search with the learned potential PET-MAD and D3 (192 atoms): 352 s on 16 vCPUs (AMD EPYC).", "r²SCAN+rVV10 relaxation of a slab in our DFT code, 3 runs (72 to 192 atoms): 64 to 444 s each on 16 vCPUs (AMD EPYC, Intel Xeon).", "r²SCAN+rVV10 single point of a slab in our DFT code, 3 runs (72 to 192 atoms): 30 to 690 s each on 16 vCPUs (AMD EPYC, Intel Xeon)."]}